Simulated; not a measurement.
{"formula": "Ba(NO2)2·H2O", "space_group": "P6_5", "property": "elastic stiffness", "method": {"name": "r²SCAN, from the stresses under strains of about 1% with the atoms relaxed, at 0 K", "program": "dft", "known_error": "In our tests of r²SCAN on semiconductors and insulators without moments, the bulk modulus was typically 6% from the measured one (167 crystals), and the shear modulus 4%, mostly too high (57)."}, "notes": ["The constants are the independent ones, in Voigt's notation, with x along a and y in the plane of a and b.", "The first three moduli are a polycrystal's, as Hill's means of Reuss's and Voigt's bounds, and they give the sound speeds and the Debye temperature. The hydrostatic bulk modulus is a single crystal's, in the limit of zero pressure. The minimum conductivity is Cahill's estimate of what vibrations alone would carry in the same solid fully disordered, at high temperature, and isn't the crystal's.", "An elastically stable crystal can still have unstable vibrations.", "The remaining notes are on the crystal's structure and ground state.", "The gap in r²SCAN is typically 20 to 30% too narrow, by our tests."], "values": {"bulk_modulus_GPa": 29.1, "shear_modulus_GPa": 14.0, "young_modulus_GPa": 36.3, "poisson_ratio": 0.29, "elastically_stable": true, "elastic_constants_GPa": {"C11": 60.6, "C12": 30.0, "C13": 16.5, "C33": 33.0, "C44": 12.9}, "density_g_per_cm3": 3.22, "hydrostatic_bulk_modulus_GPa": 27.1, "bulk_modulus_bounds_GPa": [27.1, 31.1], "shear_modulus_bounds_GPa": [13.8, 14.3], "universal_anisotropy_index": 0.33, "bulk_over_shear_modulus": 2.07, "young_moduli_along_x_y_z_GPa": [43.3, 43.3, 27.0], "linear_compressibilities_along_x_y_z_per_TPa": [6.75, 6.75, 23.6], "longitudinal_sound_speed_km_per_s": 3.85, "transverse_sound_speed_km_per_s": 2.09, "mean_sound_speed_km_per_s": 2.33, "debye_temperature_K": 297, "minimum_lattice_thermal_conductivity_W_per_m_K": 0.82}, "measured": ["Measured: C11 54.2 GPa (single crystal).", "Measured: C12 27.5 GPa (single crystal).", "Measured: C13 17.8 GPa (single crystal).", "Measured: C33 29.9 GPa (single crystal).", "Measured: C44 11.2 GPa (single crystal).", "Measured: density 3.173 g/cm³ (303 K).", "Measured: density 3.173 g/cm³ (hexagonal, 293 K)."], "structure": {"cell": {"a": 7.069, "c": 17.697}, "sites": [["Ba", "6a", 0.147, 0.5682, 0], ["N", "6a", 0.0319, 0.2431, 0.3538], ["N", "6a", 0.1141, 0.5644, 0.1744], ["H", "6a", 0.0275, 0.1705, 0.1194], ["H", "6a", 0.0438, 0.1418, 0.8955], ["O", "6a", 0.0087, 0.6122, 0.2196], ["O", "6a", 0.075, 0.8467, 0.4182], ["O", "6a", 0.1028, 0.4357, 0.3749], ["O", "6a", 0.103, 0.2396, 0.5542], ["O", "6a", 0.2935, 0.5929, 0.1993]], "relaxed_in": "r²SCAN", "starting_structure": "a measured one from the Crystallography Open Database"}, "ground_state": {"method": "r²SCAN", "program": "dft", "energy_above_hull_meV_per_atom": 103, "magnetic_order": "none"}, "run_times": {"this_property": ["r²SCAN relaxation in a fixed cell for the elastic constants, 5 runs (60 atoms, 32 k-points): from 32 s (5 steps) to 2.0 min (8 steps) on 16 vCPUs, summing to 6.2 min."]}}